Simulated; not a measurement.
{"property": "binding of a point defect to a dislocation", "host": "ZnO", "host_structure": "wurtzite", "dislocation": "threading edge (a-type) dislocation", "burgers_vector": "1/3⟨11-20⟩, 3.24 Å long", "line": "[0001]", "glide_plane": "{1-100}", "form": "8 ring (rings as seen along the line)", "defect": "Zn vacancy", "series": ["Substitutes for Zn, and its vacancy, at the threading edge (a-type) dislocation (8 ring) in ZnO, by defect", "Zn vacancy at the dislocations of ZnO, by dislocation"], "definition": "The defect's energy in the perfect crystal less that at its best place found at the core, each over the same cell without it, so that a positive value means attraction. The defect is defined by the atoms added and removed, and may take any shape. The main value has the Fermi level at the middle of each method's own gap, and on each side the charge that HSE06 makes stable there, among those found. The cores' own bands keep their filling.", "cell": "A periodic cell of 680 atoms, 10.4 Å long along the line, has two straight dislocations of opposite sign. Each lies 18 Å from the nearest other, and the cell was strained to cancel its mean stress, except along the line. One dislocation takes the defect.", "method": "Plane-wave PAW DFT in our DFT code, at 0 K, with no vibrations or spin–orbit coupling. Every run has a cutoff of 330 eV (the middle of its fade, and below the program's default for many elements) and Gaussian smearing of 0.01 eV. r²SCAN relaxed the structures, at its own lattice. The values in HSE06 and a dielectric-dependent r²SCAN hybrid (23.0% exact exchange, which is 1/ε∞ in r²SCAN) are single points on those. Each supercell's energy follows our DFT code's search for lower electronic states, magnetic ones included. The reference is a perfect supercell of 672 atoms with the same length along the line. Forces are under 0.02 eV/Å, at the k-point (¼, ¼, ¼). Charged cells have Kumagai and Oba's correction, with r²SCAN's static permittivity (a mean of 9.1), and the two cells are aligned by the potential at the atoms farthest from the cores. A charge counts only where our own test finds its carriers bound to the defect, and not spread through the cell or along a core. A carrier that only a hybrid's own relaxation would trap is missed.", "search": "At the core the learned potential PET-MAD made 62 relaxations, from unlike sites and from random leaps. At each charge of the main search another learned potential relaxed 42 starts. In 84 more in all, a neighbour had filled the vacancy. DFT relaxed 19 structures: the lowest of those and some sites picked for their strain or bonding, and at other charges its own lowest. The perfect crystal was searched likewise, with 8 in DFT.", "known_errors": "This kind of calculation missed its small check against measurements. In Si, r²SCAN binds neutral O 44% and neutral B 90% more strongly than measured, and neutral Au 53% more weakly, though measurements average over sites. A weaker check of sites, mostly against images of nitride alloys, passed with 9 of 10: in eight cases in GaN, AlN and diamond (four from one experiment) r²SCAN puts the solute on the observed side of the core, as its size alone would, and in GaN it picks the dislocation that gathers more Al, but not the one that gathers more Mg. Binding energies in other hosts, and the charge levels, are unchecked. In 15 repeats, a cell with 1.8 times the atoms changed r²SCAN's binding by 0.025 eV (3%) on average, and by up to 0.08 eV (20%) for a charged dopant in GaAs. In 5, a longer line changed it by 0.016 eV (1%) on average. In 29 random cases, two searches from different seeds, one twice as wide and neither with exchanges of atoms, gave main values within 0.05 eV in 25. For a vacancy and an interstitial in SiC they differed by 0.6 and 0.7 eV (19 and 66%). In 6 cases the energy at some charge differed by over 0.1 eV, so the other charges and the levels are less sure. On 67 bindings in 14 semiconductors, r²SCAN in VASP differed by 0.024 eV (2%) on average, and at most by 0.18 eV (43%), for Cu in InP. That leaves out five in which VASP ended in another spin state, and those in which it gave no value. In 58 tests of r²SCAN, PBEsol and RPBE on small cells, these settings gave forces within 0.5% of those at 600 eV with the default cores.", "doubts": ["Some of these results are doubtful; see the notes after them."], "charge": {"at_the_core": -1, "in_the_perfect_crystal": -2}, "binding_energy_eV": {"r²SCAN": 2.32, "HSE06": 2.47, "dielectric-dependent r²SCAN hybrid": 2.47}, "agreement": "All find attraction. They span 0.15 eV, or 6% of their mean size.", "by_charge": {"+2": {"r²SCAN at the core": "leaves holes in a band", "r²SCAN in the perfect crystal": "1 O + 3 Zn at 2.18–2.58 Å from the defect's middle, 0.0 μB, and metastable, as freeing carriers to a band gains 1.77 eV"}, "+1": {"r²SCAN at the core": "leaves holes in a band", "r²SCAN in the perfect crystal": "leaves holes in a band"}, "0": {"r²SCAN at the core": "2 O at 1.81–1.85 Å from the defect's middle, 0.0 μB", "r²SCAN in the perfect crystal": "4 O at 2.16–2.18 Å from the defect's middle, 2.0 μB", "binding_eV": {"r²SCAN": 2.46, "HSE06": 2.71}}, "−1": {"r²SCAN at the core": "2 O at 1.84–1.88 Å from the defect's middle, 1.0 μB", "r²SCAN in the perfect crystal": "4 O at 2.16–2.20 Å from the defect's middle, 1.0 μB", "binding_eV": {"r²SCAN": 2.42, "HSE06": 2.83}}, "−2": {"r²SCAN at the core": "2 O + 1 Zn at 1.99–2.48 Å from the defect's middle, 0.0 μB", "r²SCAN in the perfect crystal": "4 O at 2.16–2.24 Å from the defect's middle, 0.0 μB", "binding_eV": {"r²SCAN": 2.07, "HSE06": 2.18}}}, "charge_levels": {"about": "Transitions between the charges that count, in eV above the perfect crystal's valence edge, so with no shallow, hydrogen-like ones. HSE06 has only the charges that r²SCAN makes stable in or near its gap, at the core or in the crystal. The core's are given only within the window in which the clean core stays neutral, as judged by the clean array's bands and by opening or forming a bond to trap two carriers, with like trials of one.", "r²SCAN": {"crystal's_gap": 1.26, "in_the_perfect_crystal": {"0/−1": 0.21, "−1/−2": 0.54}, "window": [0.18, 1.19], "at_the_core": {"0/−1": 0.25, "−1/−2": 0.89}, "binding_eV_with_the_Fermi_level_at_the_window's_ends": [2.46, 2.07]}, "HSE06": {"crystal's_gap": 2.54, "in_the_perfect_crystal": {"+2/−1": 0.69, "−1/−2": 0.91}, "window": [0.21, 2.45], "at_the_core": {"0/−1": 0.54, "−1/−2": 1.57}, "binding_eV_with_the_Fermi_level_at_the_window's_ends": [1.73, 2.18]}}, "by_place": {"about": "r²SCAN's binding at each unlike place that it relaxed, with the charge −2 there and in the perfect crystal. It leaves out 2 where the defect didn't hold that charge or the other dislocation changed, which may be lower. A vacancy that hopped has no volume here.", "columns": ["x from the core's middle (Å)", "y", "the clean site's volume (% over the crystal's)", "nearest atoms", "binding (eV)"], "rows": [[-0.2, -0.5, 4.4, "2 O + 1 Zn at 1.99–2.48 Å from the defect's middle", 2.07], [-0.2, -0.5, null, "2 O + 1 Zn at 1.99–2.48 Å from the defect's middle", 2.06], [0.2, -0.4, null, "1 Zn + 3 O at 1.24–2.13 Å from the defect's middle", 1.44], [13.5, 3.1, 0.4, "4 O at 2.23–2.30 Å from the defect's middle", 0.19, "between the dislocations"]]}, "structures_in_r²SCAN": {"about": "Of the main states. Atoms are given in Å from the middle of the defect, with z along the line, and at the core y normal to {1-100}. The crystal's nearest neighbours are 1.97 Å apart.", "clean_core": {"period_ang": 5.21, "in_5.21_ang_of_line": {"rings_of_3_4_5_or_7_atoms": {}, "atoms_without_their_four_usual_neighbours": {"O bonded to 3 Zn": 1, "Zn bonded to 3 O": 1}}, "shortest_and_longest_bonds_ang": {"Zn–O": [1.86, 2.1]}, "least_and_greatest_bond_angle_deg": [86, 135]}, "at_the_core": {"ang_from_the_core's_middle": 0.5, "side": "the extra half-plane's (compressed)", "nearest_atoms": "2 O at 1.84–1.88 Å from the defect's middle", "moment_added_to_the_cell_muB": 1.0, "charge_correction_eV": 0.05, "atoms": ["O 1.23 -0.89 -1.04", "O -1.30 -0.88 -1.04", "Zn 2.38 0.45 -0.30", "Zn -2.46 0.46 -0.30", "O -0.03 0.56 2.70", "Zn 1.33 -0.84 2.34", "Zn -1.40 -0.83 2.34", "Zn -0.04 2.99 -0.29", "Zn 1.42 -2.64 -0.31", "O 1.79 2.27 -0.89", "Zn -1.47 -2.63 -0.31", "O -1.88 2.28 -0.89", "O 2.59 0.46 1.63", "O -2.66 0.47 1.64", "Zn 1.32 -0.79 -2.96", "Zn -1.39 -0.78 -2.95", "O 1.43 -2.63 1.65", "O -1.48 -2.63 1.65", "O -0.05 3.08 1.70", "Zn 1.61 2.07 2.38"]}, "in_the_perfect_crystal": {"nearest_atoms": "4 O at 2.16–2.24 Å from the defect's middle", "ang_off_its_site": 0.0, "host_atoms_that_moved_over_0.3_bonds": 0, "moment_added_to_the_cell_muB": 0.0, "charge_correction_eV": 0.22, "atoms": ["O 0.00 0.00 2.16", "O 1.82 -1.05 -0.79", "O -1.82 -1.05 -0.79", "O 0.00 2.10 -0.79", "Zn -1.61 -0.93 2.47", "Zn 1.61 -0.93 2.47", "Zn 0.00 1.86 2.47", "Zn -1.59 -2.76 -0.07", "Zn 1.59 -2.76 -0.07", "Zn 3.19 0.00 -0.07", "Zn -3.19 0.00 -0.07", "Zn 1.60 2.76 -0.07", "Zn -1.60 2.76 -0.07", "Zn -1.57 -0.90 -2.66", "Zn 1.57 -0.90 -2.66", "Zn 0.00 1.81 -2.66", "O 0.00 0.00 -3.41"]}}, "notes_on_the_results": {"doubts": ["Atoms over two bonds from the defect moved by up to 0.5 Å, so the core has shifted or been rebuilt, and the value holds for one defect in each 10 Å of line."]}, "run_times": ["r²SCAN relaxation of the host alone in the dipole's cell, with a search for lower electronic states, in our DFT code (680 atoms): 58 s on one H100.", "a search of a defect's sites and shapes, with the learned potential PET-MAD, 2 runs (672 to 680 atoms): 251 to 347 s each on 16 vCPUs (AMD EPYC).", "r²SCAN relaxation of the defect in the dipole's cell, with a search for lower electronic states, in our DFT code, 19 runs (679 atoms): 41 to 241 s each on one H100.", "relaxations with a learned potential, and not DFT, 18 runs (671 to 679 atoms): 5 to 31 s each on one shared H100.", "HSE06 single point of the defect in the dipole's cell, with a search for lower electronic states, in our DFT code, 3 runs (679 atoms): 86 to 472 s each on one H100.", "HSE06 single point of the host alone in the dipole's cell, with a search for lower electronic states, in our DFT code (680 atoms): 89 s on one H100.", "r²SCAN relaxation of carriers that the clean core traps, in the dipole's cell, with a search for lower electronic states, in our DFT code, 9 runs (680 atoms): 41 to 124 s each on one H100.", "dielectric-dependent r²SCAN hybrid single point of the defect in the dipole's cell, with a search for lower electronic states, in our DFT code (679 atoms): 148 s on one H100.", "dielectric-dependent r²SCAN hybrid single point of the host alone in the dipole's cell, with a search for lower electronic states, in our DFT code (680 atoms): 114 s on one H100.", "r²SCAN relaxation of the host alone in the perfect supercell, with a search for lower electronic states, in our DFT code (672 atoms): 620 s on 32 vCPUs (AMD EPYC).", "r²SCAN relaxation of the defect in the perfect supercell, with a search for lower electronic states, in our DFT code, 8 runs (671 atoms): 43 to 335 s each on one H100.", "HSE06 single point of the defect in the perfect supercell, with a search for lower electronic states, in our DFT code, 4 runs (671 atoms): 85 to 247 s each on one H100.", "HSE06 single point of the host alone in the perfect supercell, with a search for lower electronic states, in our DFT code (672 atoms): 86 s on one H200.", "dielectric-dependent r²SCAN hybrid single point of the defect in the perfect supercell, with a search for lower electronic states, in our DFT code (671 atoms): 110 s on one H100.", "dielectric-dependent r²SCAN hybrid single point of the host alone in the perfect supercell, with a search for lower electronic states, in our DFT code (672 atoms): 106 s on one H200."]}